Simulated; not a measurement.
{"material": "amorphous SiO₂/largely crystalline HfO₂ with an oxide layer of Dy, at 3.6×10¹⁴ cations/cm²", "family": "thinner and thicker dipole layers between amorphous silica and largely crystalline hafnia", "design": {"dopant": "Dy", "codopant": null, "share": 50, "cations": 4}, "added_cations_1e14_per_cm2": {"Dy": 3.63}, "method": "Learned potentials made this structure. NEP89 quenched the two films, and PET-MAD relaxed them, and then, with every mass set to 25 u, melted the middle of the stack at 5000 K, held it at 3200 K for 4.5 ps, cooled it to 1400 K in 9 ps and then to 100 K, and relaxed it. r²SCAN in our DFT code at 500 eV (PAW, Γ point, dipole correction) then relaxed it for up to 12 steps, towards 0.12 eV/Å. Atoms tagged 0 stayed where the potentials put them, and those tagged 2 moved as one body. The undoped stacks' and crystalline oxides' values were calculated beforehand in our DFT code, with the same PAW files. A threshold shift is the vacuum step of a blank, which is the same stack with a layer of HfO₂, less this stack's. The learned potential is poor for open 4f shells, so it melted Y in place of Dy, and only the DFT relaxation tells the two apart. There Dy is trivalent, with its 4f electrons held in the core, so their levels are left out of the gap. The blank's layer has as many cations as this one. What HSE06 adds to the blank is taken from a blank with eight. No cell was tested for whether bonds still join the silica to the hafnia.", "check_against_measurements": "At this dose the method failed its check. With La, Al and Y, mean shifts from the blank were 0.165 V off, where predicting no shift gives 0.166, though the three came out in the measured order. From the stack with no layer, which wasn't the check's zero, they were 0.05 V off. The measured values were interpolated or scaled from other doses, and the other elements and quantities are unchecked at this one. Measured with Dy alone, in other stacks: about −0.25 V from a 1 nm cap, of which an unknown share reached the interface (Van Elshocht et al., Journal of Vacuum Science and Technology B 27, 209, 2009).", "limits": "There is no silicon channel, gate metal or fixed charge, and the layer was put at the interface by hand. The potentials have no explicit long-range electrostatics. PET-MAD's energies favour large dipoles more than r²SCAN's do, so it probably exaggerates differences between layers. The slab's free faces can set its gap. The melt's height is fixed by an assumed volume for each oxide, which the added thickness mostly repeats.", "note": "This is one small glass. Its step scatters from glass to glass by 0.6 to 1.2 V, depending on the layer, so only the mean of many is a prediction. A state's shares are as our DFT code divides it among the atoms, and another division would give other shares.", "caution": "Some of these results are doubtful; see the notes after them.", "zero_of_the_shifts": "The blank only adds HfO₂ to HfO₂, which should shift nothing, yet its vacuum step lies 0.21 ± 0.05 V from that of the stack with no layer, for an unknown cause. So the zero of these shifts is unsure by about that much, and those from the blank were mostly more negative than the measured ones. This layer's mean shift is negative from the blank and positive from the stack with no layer, so the calculation doesn't show which way it moves a threshold.", "threshold_shift_of_all_cells_V": {"mean": -0.096, "standard_error": 0.072, "cells": 127, "mean_from_the_stack_with_no_layer": 0.116}, "r2SCAN": {"vacuum_step_hafnia_less_silica_eV": -0.746, "slab_gap_eV": 4.292, "highest_filled_state_shares": {"O": 0.95, "Si": 0.0, "Hf": 0.04, "Dy": 0.0}, "lowest_empty_state_shares": {"O": 0.4, "Si": 0.03, "Hf": 0.45, "Dy": 0.12}, "threshold_shift_V": -0.629, "largest_force_left_eV_per_angstrom": 0.063, "dopants": {"Dy": {"effective_coordination_number": 5.52, "oxygen_bond_angstrom": 2.26, "share_of_its_oxygens_on_Si": 0.11, "share_of_its_oxygens_on_Hf": 0.95}}, "Si_O_Si_bridges": 46, "oxygens_on_one_Si": 4, "O_O_bonds": 0}, "structure_from_the_learned_potentials": {"cell_angstrom": [10.5, 10.5, 28.0], "elements": "O O O O Si O O Si O O O Si O O Si O O Si O O O O O O O O O O Si O Si O Si O O Si O Si O O O O Si O Si O O Si O O Si Si Si O O Si O O O O O Si Si O Si Si O Si Si Si O O O O O O O O O O Hf Hf Hf Hf Hf O Hf O O Hf Hf O O O O O O O O Hf O O O Hf Hf O Hf O O Hf Hf O Hf O O Hf O O O O O O Hf O O Hf Hf Hf O O Hf Hf Hf O Hf O O O O O O O O O O O O Dy Dy Dy Dy O O O", "tags": "0100001010110000100011001011011001110111011010101010100011111110001101102121212122212111221212222211221212211112222121111221121121112222111112211111111111", "positions_angstrom": [[1.927, 1.31, 7.702], [7.182, 1.059, 13.674], [3.949, 4.829, 5.931], [0.362, 1.265, 5.581], [1.901, 1.433, 6.069], [4.692, 8.739, 5.446], [8.748, 5.407, 11.542], [2.369, 4.428, 6.06], [1.173, 1.458, 12.262], [0.579, 6.617, 7.504], [0.556, 6.592, 11.797], [5.591, 7.415, 13.27], [9.398, 4.539, 7.282], [5.057, 4.369, 8.131], [8.849, 8.543, 6.126], [2.846, 0.21, 5.554], [0.879, 9.217, 12.11], [0.757, 1.27, 8.818], [10.086, 7.746, 5.405], [2.122, 8.178, 5.926], [9.358, 0.381, 12.168], [6.678, 5.353, 9.994], [7.41, 8.107, 5.493], [7.438, 3.297, 8.507], [5.283, 3.32, 10.464], [5.612, 6.641, 6.74], [4.823, 7.98, 9.68], [2.404, 7.822, 10.449], [5.364, 5.053, 6.7], [0.397, 3.966, 11.942], [4.182, 4.164, 11.34], [6.166, 9.104, 7.565], [8.04, 3.655, 7.03], [2.859, 3.248, 11.268], [0.053, 5.185, 9.609], [8.859, 8.5, 9.256], [9.86, 1.13, 8.014], [0.357, 0.162, 11.617], [7.357, 1.473, 10.912], [0.834, 2.584, 9.778], [2.357, 2.89, 5.507], [8.172, 9.967, 9.376], [7.506, 6.282, 10.995], [6.804, 4.389, 6.219], [1.339, 2.827, 11.303], [1.598, 4.3, 7.516], [4.284, 8.12, 16.509], [5.981, 8.136, 6.257], [6.934, 9.771, 11.672], [1.528, 5.65, 5.306], [6.916, 0.056, 10.208], [9.491, 1.085, 6.426], [6.158, 4.009, 9.285], [8.904, 10.156, 5.975], [3.611, 9.394, 7.752], [0.962, 7.053, 5.987], [6.726, 6.867, 12.258], [10.33, 8.274, 9.885], [7.922, 7.499, 10.057], [0.725, 0.163, 10.019], [3.898, 5.62, 10.643], [7.745, 0.584, 12.271], [3.872, 7.234, 10.786], [8.875, 8.168, 7.7], [4.966, 9.235, 8.644], [0.256, 5.11, 8.02], [4.27, 7.593, 12.329], [10.309, 5.283, 11.212], [3.306, 9.262, 6.153], [0.919, 7.975, 11.044], [5.466, 0.025, 9.502], [8.444, 2.309, 6.206], [2.617, 6.591, 22.632], [2.766, 10.073, 14.916], [2.613, 1.342, 22.635], [4.132, 4.822, 16.615], [6.115, 9.032, 22.691], [5.963, 2.56, 18.532], [4.362, 1.382, 20.681], [8.222, 8.401, 15.736], [9.615, 5.22, 21.161], [4.365, 2.635, 22.265], [0.866, 7.884, 22.262], [9.592, 4.517, 16.9], [7.864, 7.884, 22.262], [7.887, 0.373, 16.804], [0.767, 7.092, 18.415], [2.247, 3.197, 15.524], [7.864, 1.384, 20.68], [0.865, 2.634, 22.263], [1.683, 1.205, 14.887], [2.616, 9.032, 22.694], [0.841, 8.612, 16.782], [0.866, 4.106, 20.874], [0.861, 1.383, 20.679], [2.615, 3.783, 22.692], [9.614, 6.588, 22.633], [7.862, 6.634, 20.678], [9.552, 3.733, 15.154], [2.763, 9.416, 16.965], [6.113, 6.591, 22.632], [9.615, 3.78, 22.686], [9.696, 0.528, 18.812], [2.617, 10.47, 21.166], [9.5, 9.517, 16.65], [6.115, 1.342, 22.635], [6.115, 5.22, 21.162], [8.224, 2.985, 17.371], [0.45, 3.224, 17.803], [7.897, 6.768, 18.62], [4.124, 3.624, 14.683], [7.864, 9.357, 20.875], [6.115, 10.471, 21.165], [9.616, 9.028, 22.686], [6.116, 3.782, 22.689], [7.688, 1.344, 18.535], [4.363, 6.632, 20.676], [6.379, 7.845, 17.923], [5.796, 8.846, 14.11], [2.899, 2.66, 18.476], [0.828, 5.714, 16.911], [4.365, 4.105, 20.875], [4.364, 7.882, 22.263], [2.529, 5.455, 18.98], [4.531, 4.379, 12.894], [7.865, 2.635, 22.263], [6.292, 7.837, 15.898], [4.44, 1.273, 18.585], [4.365, 9.355, 20.876], [4.408, 0.351, 16.832], [1.061, 1.501, 18.587], [2.281, 4.233, 17.369], [9.616, 10.47, 21.163], [0.869, 9.356, 20.876], [2.615, 5.22, 21.162], [7.864, 4.107, 20.874], [3.588, 1.835, 13.947], [7.861, 5.717, 16.857], [2.657, 0.116, 19.022], [9.417, 8.133, 18.351], [6.134, 0.118, 19.102], [9.615, 1.338, 22.635], [0.864, 6.631, 20.678], [10.174, 0.525, 15.154], [9.612, 5.543, 18.981], [2.537, 8.036, 18.543], [1.581, 0.756, 16.831], [4.99, 0.418, 14.709], [8.452, 1.926, 15.263], [4.33, 6.817, 18.418], [6.247, 4.16, 17.178], [5.697, 6.427, 14.588], [6.172, 5.456, 19.028], [5.737, 2.764, 15.427]]}, "structure_after_r2SCAN": {"cell_angstrom": [10.5, 10.5, 28.0], "elements": "O O O O Si O O Si O O O Si O O Si O O Si O O O O O O O O O O Si O Si O Si O O Si O Si O O O O Si O Si O O Si O O Si Si Si O O Si O O O O O Si Si O Si Si O Si Si Si O O O O O O O O O O Hf Hf Hf Hf Hf O Hf O O Hf Hf O O O O O O O O Hf O O O Hf Hf O Hf O O Hf Hf O Hf O O Hf O O O O O O Hf O O Hf Hf Hf O O Hf Hf Hf O Hf O O O O O O O O O O O O Dy Dy Dy Dy O O O", "tags": "0100001010110000100011001011011001110111011010101010100011111110001101102121212122212111221212222211221212211112222121111221121121112222111112211111111111", "positions_angstrom": [[1.927, 1.31, 7.702], [7.34, 1.136, 13.601], [3.949, 4.829, 5.931], [0.362, 1.265, 5.581], [1.901, 1.433, 6.069], [4.692, 8.739, 5.446], [8.728, 5.371, 11.507], [2.369, 4.428, 6.06], [1.297, 1.515, 12.224], [0.579, 6.617, 7.504], [0.499, 6.651, 11.767], [5.653, 7.451, 13.223], [9.398, 4.539, 7.282], [5.057, 4.369, 8.131], [8.849, 8.543, 6.126], [2.846, 0.21, 5.554], [0.89, 9.262, 12.12], [0.757, 1.27, 8.818], [10.086, 7.746, 5.405], [2.122, 8.178, 5.926], [9.445, 0.515, 12.063], [6.731, 5.446, 9.835], [7.41, 8.107, 5.493], [7.438, 3.297, 8.507], [5.353, 3.409, 10.491], [5.612, 6.641, 6.74], [4.838, 8.02, 9.704], [2.412, 7.874, 10.477], [5.364, 5.053, 6.7], [0.439, 4.008, 11.911], [4.205, 4.26, 11.289], [6.166, 9.104, 7.565], [8.04, 3.655, 7.03], [2.897, 3.324, 11.196], [0.057, 5.21, 9.602], [8.897, 8.552, 9.243], [9.86, 1.13, 8.014], [0.452, 0.222, 11.606], [7.39, 1.532, 10.826], [0.82, 2.604, 9.756], [2.357, 2.89, 5.507], [8.181, 10.005, 9.309], [7.531, 6.293, 10.928], [6.804, 4.389, 6.219], [1.384, 2.884, 11.254], [1.598, 4.3, 7.516], [4.67, 8.377, 16.401], [5.981, 8.136, 6.257], [7.022, 9.835, 11.621], [1.528, 5.65, 5.306], [6.938, 0.103, 10.154], [9.491, 1.085, 6.426], [6.186, 4.05, 9.265], [8.904, 10.156, 5.975], [3.611, 9.394, 7.752], [0.962, 7.053, 5.987], [6.692, 6.858, 12.146], [10.386, 8.369, 9.84], [8.021, 7.551, 10.095], [0.837, 0.182, 10.014], [3.891, 5.683, 10.553], [7.834, 0.662, 12.178], [3.878, 7.28, 10.8], [8.875, 8.168, 7.7], [4.966, 9.235, 8.644], [0.256, 5.11, 8.02], [4.276, 7.603, 12.35], [10.299, 5.31, 11.2], [3.306, 9.262, 6.153], [0.919, 8.031, 11.042], [5.475, 0.05, 9.473], [8.444, 2.309, 6.206], [3.003, 6.776, 22.468], [3.039, 10.224, 14.764], [2.999, 1.526, 22.47], [4.46, 4.954, 16.494], [6.5, 9.216, 22.526], [6.33, 2.738, 18.339], [4.748, 1.566, 20.516], [8.544, 8.591, 15.484], [10.001, 5.405, 20.996], [4.751, 2.819, 22.1], [1.252, 8.068, 22.098], [9.959, 4.646, 16.696], [8.25, 8.069, 22.098], [8.26, 0.523, 16.66], [1.112, 7.251, 18.233], [2.552, 3.333, 15.43], [8.25, 1.569, 20.515], [1.251, 2.818, 22.099], [1.966, 1.367, 14.752], [3.001, 9.216, 22.53], [1.186, 8.75, 16.612], [1.252, 4.29, 20.71], [1.247, 1.567, 20.514], [3.001, 3.967, 22.528], [9.999, 6.773, 22.468], [8.248, 6.818, 20.513], [9.928, 3.821, 14.973], [3.082, 9.594, 16.838], [6.499, 6.775, 22.468], [10.001, 3.964, 22.521], [10.053, 0.703, 18.689], [3.003, 10.655, 21.001], [9.837, 9.658, 16.442], [6.5, 1.526, 22.47], [6.5, 5.405, 20.997], [8.575, 3.142, 17.174], [0.785, 3.39, 17.674], [8.268, 6.893, 18.454], [4.408, 3.758, 14.599], [8.25, 9.541, 20.71], [6.501, 10.655, 21.0], [10.001, 9.213, 22.521], [6.501, 3.967, 22.525], [8.056, 1.512, 18.376], [4.748, 6.816, 20.511], [6.763, 7.984, 17.734], [5.968, 8.898, 13.964], [3.236, 2.822, 18.344], [1.181, 5.865, 16.74], [4.75, 4.289, 20.711], [4.75, 8.067, 22.098], [2.895, 5.645, 18.826], [4.584, 4.576, 12.807], [8.251, 2.819, 22.099], [6.658, 7.957, 15.735], [4.805, 1.462, 18.427], [4.751, 9.539, 20.711], [4.681, 0.603, 16.652], [1.411, 1.671, 18.44], [2.624, 4.396, 17.26], [10.002, 10.654, 20.998], [1.254, 9.541, 20.712], [3.001, 5.404, 20.998], [8.25, 4.291, 20.709], [3.861, 1.99, 13.81], [8.24, 5.874, 16.654], [3.03, 0.282, 18.85], [9.747, 8.287, 18.134], [6.499, 0.299, 18.925], [10.001, 1.522, 22.471], [1.25, 6.816, 20.514], [10.463, 0.664, 14.967], [9.987, 5.713, 18.81], [2.879, 8.199, 18.378], [1.847, 0.892, 16.684], [5.222, 0.521, 14.558], [8.723, 2.062, 15.093], [4.694, 6.999, 18.264], [6.602, 4.337, 16.99], [5.892, 6.493, 14.545], [6.552, 5.624, 18.857], [6.082, 2.95, 15.252]]}, "notes_on_the_results": {"known_limit": "Where our DFT code holds a lanthanide's 4f shell in the core, it uses pslibrary's PAW files with an added f projector. That projector was set by agreement with VASP, so a repeat in VASP isn't wholly independent. "}, "run_times": ["melt and quench of 2 cells with the learned potential PET-MAD, 64 runs (154 atoms): 2,453 to 8,651 s each on 4 vCPUs (AMD EPYC, Intel Xeon).", "r²SCAN relaxation in our DFT code, 128 runs (154 atoms): 119 to 1,497 s each on 16 vCPUs (AMD EPYC, Intel Xeon).", "HSE06 single point in our DFT code, 4 runs (154 atoms): 420 to 805 s each on 16 vCPUs (AMD EPYC, Intel Xeon)."]}